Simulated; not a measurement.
{"formula": "BaEr2NiO5", "space_group": "Immm", "property": "band gap and magnetic moments under pressure", "method": {"name": "r²SCAN+U (U = 2.4 eV on Ni), from cells of slightly less and more volume with the shape and atoms relaxed, at 0 K", "program": "our DFT code", "known_error": "In our tests of r²SCAN on nine mostly stiff crystals without moments, the gap's dE/d ln V was on average 1.0 eV from the measured one and its dE/dP 7 meV per GPa, though a soft crystal's error per GPa can be many times that, and those tests say nothing of a magnet's slopes; none of those tests used our PAW files with 4f in the core."}, "notes": ["With 4f held in the core, the band edges are those of the other electrons, and the real crystal may have a 4f level between them.", "The remaining notes are on the crystal's structure and ground state.", "Er is calculated as trivalent, with its 4f electrons held in the core, so their moment and levels are left out. Its PAW file is pslibrary's, regenerated with an added f projector that was set by agreement with VASP.", "In our tests on oxides of divalent Mn or Ni, the gap in r²SCAN with a U was mostly too narrow, by up to 1.8 eV.", "r²SCAN+U can choose the wrong magnetic order, or give one to a crystal that really has none."], "values": {"gap_slope_with_pressure_meV_per_GPa": -27.7, "gap_slope_with_log_volume_eV": 4.19, "least_direct_gap_slope_with_log_volume_eV": 3.15, "log_moment_slope_with_log_volume": 0.05, "hydrostatic_bulk_modulus_GPa": 151}, "structure": {"cell": {"a": 3.748, "b": 5.708, "c": 11.239}, "sites": [["Ba", "2a", 0, 0, 0], ["Er", "4j", 0.5, 0, 0.297], ["Ni", "2c", 0.5, 0.5, 0], ["O", "2d", 0.5, 0, 0.5], ["O", "8l", 0, 0.2395, 0.3491]], "relaxed_in": "r²SCAN+U (U = 2.4 eV on Ni)", "starting_structure": "a measured one from the Crystallography Open Database"}, "ground_state": {"method": "r²SCAN+U", "program": "our DFT code", "energy_above_hull_meV_per_atom": 12, "band_gap_eV": 2.74, "magnetic_order_without_4f_moments": "antiferromagnetic"}, "notes_on_the_results": {"notes": ["With 2% less and more volume (steps of 0.02 in ln V), and the shape and atoms relaxed, in the same magnetic order, the pressure changes by +3.16 and −2.90 GPa, which is a bulk modulus of 151 GPa. Each 1% of volume changes a by 0.30%, b by 0.37% and c by 0.33%.", "The r²SCAN+U gap changes by −87 meV when squeezed and by +81 meV when stretched, so dE/d ln V is 4.19 eV and dE/dP is −27.7 meV per GPa.", "The least direct gap changes by −66 meV when squeezed and by +60 meV when stretched, so its dE/d ln V is 3.15 eV and its dE/dP is −20.8 meV per GPa.", "The integral of the spin density's size, which is 0.23 μB per atom, changes by −0.10% when squeezed and by +0.09% when stretched, so d ln m/d ln V is 0.05."]}, "run_times": {"this_property": ["Our DFT code, r²SCAN+U relaxation in a fixed cell, 7 runs (18 atoms, 180 k-points, spin-polarised): from 29 s (1 step) to 58 s (4 steps) on 16 vCPUs (AMD EPYC), summing to 5.1 min.", "Our DFT code, r²SCAN+U single point with band energies, 3 runs (18 atoms, 180 k-points, bands at 57 k-points, spin-polarised): 29 to 39 s each on 16 vCPUs (AMD EPYC), summing to 97 s.", "Together these used 1.8 vCPU-hours."]}}